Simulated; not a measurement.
{"property": "hyperfine couplings of a paramagnetic defect, as ESR and ENDOR would see them", "host": "crystalline InGaZnO₄, with Ga and Zn ordered in rows", "formula": "InGaZnO4", "defect": "Hg on a site of Ga", "symbol": "Hg_Ga", "charge": 0, "spin_S": "1/2", "method": "Every coupling is calculated by DFT, and not measured, in the plane-wave PAW program VASP 6.6.1 (a patched build), with the tensors as in Szász, Hornos, Marsman and Gali (Phys. Rev. B 88, 075202). Each is under its method's name: the screened hybrid HSE06; DD-PBE0, an unscreened hybrid with a share of 1/ε∞ = 0.247 of exact exchange (with ε∞ from r²SCAN in our DFT code); the meta-GGA r²SCAN; or the GGA PBEsol. With less exact exchange a trapped carrier tends to spread further. The cell has 168 sites, on r²SCAN's lattice from our DFT code, with the Γ point alone, a cutoff of 405 eV and the PAW files Ga_d_GW, Hg, In_d, O and Zn_GW. The starting structure and the spin came from an earlier search over sites, shapes and spins, in r²SCAN and HSE06 in our DFT code. HSE06 relaxed it at that spin, aiming at forces under 0.05 eV/Å. Each method was then made self-consistent at that one structure and spin, from HSE06's orbitals. The contact term includes VASP's perturbative term for the core's polarisation at O, which VASP finds with a GGA's potential in every method. It leaves out the frozen core's polarisation at Ga, Hg, In and Zn. The calculation is scalar-relativistic, with no spin–orbit coupling, and so has no g shift and no orbital term. It has no vibrations either. Nuclear spins, moments and abundances are from EasySpin's table, after Stone (IAEA INDC(NDS)-0658 and 0650). For Zn the quadrupole moment is from Stone's later table (INDC(NDS)-0833).", "lab_check": "For nuclei other than transition-metal guests' own, the method passed its check against 73 measured couplings of 45 centres: HSE06's median error in a coupling's size was 7%, with 65 within 30%. DD-PBE0's was 7%, r²SCAN's 10% and PBEsol's 19%. HSE06's median error in 16 measured quadrupole couplings' sizes was 8%, and 58 of 71 centres had the point group of their source's model. Signs weren't checked, and many of the measured values were read from abstracts or from others' tables. Another 8 measured centres have no finished calculation.", "known_error": "In tests in HSE06 on a few centres, the largest coupling of the atom with the most spin changed by up to 7% in a cell twice as large (5 centres, in SiC, AlN, Si₃N₄ and HfO₂), by up to 3% with a higher cutoff and finer grids (9 centres), and by under 1% when relaxed further (10). In the first two of those tests, weaker couplings changed by up to 11% and 6%. All of those were at the Γ point. For five more centres in smaller cells of InGaZnO₄, In₂O₃ and ZnO, three of them at a mean-value point, the higher cutoff and finer grids changed none by over 4%. In narrower gaps the spin reaches further, and the errors are larger: for Se⁺ in Si, in PBEsol, 512 sites on a mesh changed the nearest Si's coupling by about 20%, and a weaker one by over a factor of two. Each PAW file was tested on a few small radicals or free ions, against all-electron X2C in PySCF in the same functional, with the coupling's operator by our own code. Each isotope below has VASP's error in a for the worst test with s-like spin, and for the worst with pure p or d spin, whose a comes from polarisation alone, where there was such a test. Those errors are percentages of the all-electron HSE06 value, and a positive one lies on the side away from zero. With p or d spin, much of r²SCAN's and PBEsol's difference from HSE06 in a is this error in the core's treatment, so b and the atoms' spins compare the functionals more fairly. The field gradients weren't tested in that way. Quadrupole couplings of B, Zn, Ga, Ge and In may be somewhat off. Searching 47 defects again, with three times the random moves, found a state that was over 0.1 eV lower at 5 of their 154 stable charges (3%), all in oxides.", "definitions": "Couplings are for H = S·A·I, with the state's whole spin S, and include the sign of the isotope's magnetic moment. The isotropic part a is the contact term. The axial part b is half of the dipolar principal value of largest size, so an axial tensor has a + 2b along its axis and a − b across it. At g = 2, 28.0 MHz splits a line by 1 mT. Vzz is the electric field gradient's principal value of largest size, and η is |Vxx − Vyy|/|Vzz|. In the methods other than HSE06, b and Vzz are from the principal values whose axes lie nearest to HSE06's. An atom's spin is the net spin, in electrons, of all the space that is nearer to it than to any other atom, so a vacancy's is shared among its neighbours. The parts by angular momentum are those within its PAW sphere, which misses much of a diffuse orbital and can take in some of a neighbour's. Places are in Å from the defect's middle. They and the axes are in the Cartesian frame of the primitive cell below. A small v is a vacancy.", "notes": ["The a of Hg is rough here, as it leaves out the core's polarisation. VASP's term for that is 24% of it in HSE06, 25% of it in DD-PBE0, 30% of it in r²SCAN and 55% of it in PBEsol."], "structure_in_HSE06": {"in_words": "One Hg lies on a 5-fold site of Ga, with 5 O at 2.09 to 2.21 Å.", "atoms_as_element_x_y_z_spin": ["Hg 0.00 0.00 0.00 0.19", "O -0.01 0.00 2.09 0.15", "O 0.06 0.04 -2.18 0.26", "O 1.87 1.08 -0.43 0.13", "O -1.87 1.13 -0.33 0.10", "O 0.04 -2.18 -0.33 0.10"]}, "spin_on_all_atoms_by_element": {"HSE06": {"Ga": -0.01, "Hg": 0.19, "In": 0.0, "O": 0.82, "Zn": 0.0}, "DD-PBE0": {"Ga": -0.01, "Hg": 0.19, "In": 0.0, "O": 0.81, "Zn": 0.0}, "r²SCAN": {"Ga": -0.01, "Hg": 0.18, "In": 0.0, "O": 0.81, "Zn": 0.02}, "PBEsol": {"Ga": 0.0, "Hg": 0.18, "In": 0.0, "O": 0.79, "Zn": 0.03}}, "isotopes": {"¹⁹⁹Hg": {"I": "1/2", "γ/2π_MHz/T": 7.712, "natural_abundance_percent": 16.87, "tests_on_radicals": {"with s-like spin": {"all_electron_a_in_HSE06_MHz": 6331, "VASP's_error_percent": {"HSE06": 7, "r²SCAN": 8, "PBEsol": 13}}, "VASP's_error_in_b_in_HSE06_percent": 9}}, "¹⁷O": {"I": "5/2", "γ/2π_MHz/T": -5.774, "Q_barn": -0.0256, "natural_abundance_percent": 0.038, "tests_on_radicals": {"with s-like spin": {"all_electron_a_in_HSE06_MHz": -275, "VASP's_error_percent": {"HSE06": 3, "r²SCAN": 15, "PBEsol": 6}}, "with pure p spin": {"all_electron_a_in_HSE06_MHz": -58.8, "VASP's_error_percent": {"HSE06": 5, "r²SCAN": 69, "PBEsol": 19}}, "VASP's_error_in_b_in_HSE06_percent": 2}}, "⁶⁹Ga": {"I": "3/2", "γ/2π_MHz/T": 10.248, "Q_barn": 0.171, "natural_abundance_percent": 60.108, "tests_on_radicals": {"with s-like spin": {"all_electron_a_in_HSE06_MHz": 1783, "VASP's_error_percent": {"HSE06": -1, "r²SCAN": -3, "PBEsol": 0}}, "with pure p spin": {"all_electron_a_in_HSE06_MHz": -310, "VASP's_error_percent": {"HSE06": 22, "r²SCAN": 31, "PBEsol": 5}}, "VASP's_error_in_b_in_HSE06_percent": -2}}, "¹¹⁵In": {"I": "9/2", "γ/2π_MHz/T": 9.386, "Q_barn": 0.77, "natural_abundance_percent": 95.71, "tests_on_radicals": {"with s-like spin": {"all_electron_a_in_HSE06_MHz": 3007, "VASP's_error_percent": {"HSE06": -3, "r²SCAN": 0, "PBEsol": 1}}, "with pure p spin": {"all_electron_a_in_HSE06_MHz": -489, "VASP's_error_percent": {"HSE06": -3, "r²SCAN": 2, "PBEsol": -2}}, "VASP's_error_in_b_in_HSE06_percent": 0}}, "⁶⁷Zn": {"I": "5/2", "γ/2π_MHz/T": 2.669, "Q_barn": 0.122, "natural_abundance_percent": 4.1, "tests_on_radicals": {"with s-like spin": {"all_electron_a_in_HSE06_MHz": 577, "VASP's_error_percent": {"HSE06": -2, "r²SCAN": -1, "PBEsol": 0}}, "VASP's_error_in_b_in_HSE06_percent": 3}}}, "about_the_shells": "No symmetry was imposed on the runs. The approximate point group has those of the crystal's operations that keep the nearby atoms within 0.07 Å (0.2 Å in a flexible network, if its bonds match), and the main spins and their couplings within 15%, in HSE06 or on a mesh if one was run. Spins and tensors are averaged over it, since the supercell and its k-point often have less symmetry than the defect. Where they split like nuclei by more than that, the group found is too low. A shell is the nuclei of one element that lie about as far from the defect's middle and whose principal values match within about 5% of the largest, by symmetry or by chance. Its values are their mean, and its place, neighbours and axis are those of one of them. Only the defect's own atoms, those with the most spin and the most strongly coupled are given, and none that lies nearly as close to the defect's image in the next cell. The values are for one frozen structure, whose spin can be gathered on fewer atoms than ESR finds. A real centre that hops or tunnels between like distortions shows their average, and one on another of the host's sites may differ.", "approximate_point_group": "Cs", "shells": [{"nucleus": "¹⁹⁹Hg", "count": 1, "role": "the defect's own", "place_Å": "0.00 0.00 0.00", "from_the_nearest_atom_with_the_most_spin_Å": 2.18, "neighbours": "5 O at 2.09 to 2.21 Å", "spin_on_each_atom": {"HSE06": 0.191, "DD-PBE0": 0.193, "r²SCAN": 0.18, "PBEsol": 0.178}, "spin_in_its_sphere_in_HSE06": {"s": -0.028, "p": -0.024, "d": 0.228}, "isotropic_a_MHz": {"HSE06": -1941, "DD-PBE0": -1913, "r²SCAN": -1358, "PBEsol": -663}, "axial_b_MHz": {"HSE06": 135, "DD-PBE0": 135, "r²SCAN": 121, "PBEsol": 115}, "principal_values_in_HSE06_MHz": [-2080, -2071, -1672], "axis_of_b_in_HSE06": "0.00 0.00 1.00"}, {"nucleus": "¹⁷O", "count": 1, "role": "the one with the most spin in HSE06", "place_Å": "0.06 0.04 -2.18", "neighbours": "1 Ga at 1.93 Å, 2 Zn at 2.07 Å and 1 Hg at 2.18 Å", "spin_on_each_atom": {"HSE06": 0.263, "DD-PBE0": 0.263, "r²SCAN": 0.219, "PBEsol": 0.195}, "spin_in_its_sphere_in_HSE06": {"s": 0.007, "p": 0.231}, "isotropic_a_MHz": {"HSE06": -43.3, "DD-PBE0": -43.1, "r²SCAN": -46.9, "PBEsol": -23.7}, "core's_part_of_a_in_HSE06_MHz": 38.3, "axial_b_MHz": {"HSE06": -44.2, "DD-PBE0": -44.4, "r²SCAN": -36.5, "PBEsol": -31.3}, "principal_values_in_HSE06_MHz": [-132, 0.92, 0.89], "axis_of_b_in_HSE06": "0.02 0.01 1.00", "quadrupole_coupling_eQVzz/h_MHz": {"HSE06": -4.37, "DD-PBE0": -4.37, "r²SCAN": -3.38, "PBEsol": -2.89}, "η_in_HSE06": 0.61}, {"nucleus": "¹⁷O", "count": 1, "place_Å": "-0.01 0.00 2.09", "from_the_nearest_atom_with_the_most_spin_Å": 4.27, "neighbours": "1 Hg at 2.09 Å and 3 In at 2.19 to 2.22 Å", "spin_on_each_atom": {"HSE06": 0.15, "DD-PBE0": 0.15, "r²SCAN": 0.142, "PBEsol": 0.133}, "spin_in_its_sphere_in_HSE06": {"s": 0.005, "p": 0.134}, "isotropic_a_MHz": {"HSE06": -32.1, "DD-PBE0": -32.1, "r²SCAN": -36.7, "PBEsol": -21.6}, "core's_part_of_a_in_HSE06_MHz": 22.1, "axial_b_MHz": {"HSE06": -25.7, "DD-PBE0": -25.6, "r²SCAN": -23.9, "PBEsol": -21.4}, "principal_values_in_HSE06_MHz": [-83.5, -6.41, -6.37], "axis_of_b_in_HSE06": "0.01 0.01 1.00", "quadrupole_coupling_eQVzz/h_MHz": {"HSE06": -5.4, "DD-PBE0": -5.37, "r²SCAN": -5.15, "PBEsol": -5.0}, "η_in_HSE06": 0.03}, {"nucleus": "¹⁷O", "count": 1, "place_Å": "1.87 1.08 -0.43", "from_the_nearest_atom_with_the_most_spin_Å": 2.72, "neighbours": "2 Zn at 1.94 Å, 1 Ga at 2.02 Å and 1 Hg at 2.20 Å", "spin_on_each_atom": {"HSE06": 0.13, "DD-PBE0": 0.13, "r²SCAN": 0.124, "PBEsol": 0.115}, "spin_in_its_sphere_in_HSE06": {"s": 0.003, "p": 0.118}, "isotropic_a_MHz": {"HSE06": -19.2, "DD-PBE0": -19.0, "r²SCAN": -22.3, "PBEsol": -12.3}, "core's_part_of_a_in_HSE06_MHz": 19.4, "axial_b_MHz": {"HSE06": -22.7, "DD-PBE0": -22.7, "r²SCAN": -21.1, "PBEsol": -18.7}, "principal_values_in_HSE06_MHz": [-64.6, 3.49, 3.47], "axis_of_b_in_HSE06": "0.83 0.48 -0.29", "quadrupole_coupling_eQVzz/h_MHz": {"HSE06": -2.98, "DD-PBE0": -2.98, "r²SCAN": -2.67, "PBEsol": -2.31}, "η_in_HSE06": 0.0}, {"nucleus": "¹⁷O", "count": 2, "place_Å": "0.04 -2.18 -0.33", "from_the_nearest_atom_with_the_most_spin_Å": 2.88, "neighbours": "1 Ga at 1.85 Å, 2 Zn at 1.95 to 2.18 Å and 1 Hg at 2.21 Å", "spin_on_each_atom": {"HSE06": 0.099, "DD-PBE0": 0.099, "r²SCAN": 0.101, "PBEsol": 0.098}, "spin_in_its_sphere_in_HSE06": {"s": 0.003, "p": 0.09}, "isotropic_a_MHz": {"HSE06": -17.3, "DD-PBE0": -17.2, "r²SCAN": -19.2, "PBEsol": -11.2}, "core's_part_of_a_in_HSE06_MHz": 14.8, "axial_b_MHz": {"HSE06": -17.6, "DD-PBE0": -17.5, "r²SCAN": -17.3, "PBEsol": -16.0}, "principal_values_in_HSE06_MHz": [-52.4, 0.3, 0.14], "axis_of_b_in_HSE06": "0.01 0.92 0.39", "quadrupole_coupling_eQVzz/h_MHz": {"HSE06": 4.15, "DD-PBE0": 4.15, "r²SCAN": 3.83, "PBEsol": 3.61}, "η_in_HSE06": 0.51}, {"nucleus": "⁶⁹Ga", "count": 1, "place_Å": "1.72 1.00 -2.44", "from_the_nearest_atom_with_the_most_spin_Å": 1.93, "neighbours": "5 O at 1.90 to 2.02 Å", "spin_on_each_atom": {"HSE06": -0.004, "DD-PBE0": -0.004, "r²SCAN": -0.004, "PBEsol": -0.002}, "spin_in_its_sphere_in_HSE06": {"s": -0.002, "p": -0.003}, "isotropic_a_MHz": {"HSE06": -43.1, "DD-PBE0": -42.9, "r²SCAN": -40.3, "PBEsol": -32.5}, "axial_b_MHz": {"HSE06": -0.4, "DD-PBE0": -0.4, "r²SCAN": -0.5, "PBEsol": -0.33}, "principal_values_in_HSE06_MHz": [-43.9, -42.9, -42.4], "axis_of_b_in_HSE06": "0.86 0.50 -0.14", "quadrupole_coupling_eQVzz/h_MHz": {"HSE06": 16.9, "DD-PBE0": 17.0, "r²SCAN": 15.9, "PBEsol": 16.1}, "η_in_HSE06": 0.11}, {"nucleus": "¹¹⁵In", "count": 2, "place_Å": "0.00 -1.93 3.14", "from_the_nearest_atom_with_the_most_spin_Å": 5.67, "neighbours": "6 O at 2.15 to 2.22 Å", "spin_on_each_atom": {"HSE06": -0.001, "DD-PBE0": -0.001, "r²SCAN": -0.001, "PBEsol": 0.0}, "spin_in_its_sphere_in_HSE06": {"s": -0.001, "p": -0.001, "d": 0.001}, "isotropic_a_MHz": {"HSE06": -27.6, "DD-PBE0": -26.8, "r²SCAN": -27.5, "PBEsol": -21.5}, "axial_b_MHz": {"HSE06": 0.54, "DD-PBE0": 0.55, "r²SCAN": 0.51, "PBEsol": 0.68}, "principal_values_in_HSE06_MHz": [-28.2, -28.0, -26.5], "axis_of_b_in_HSE06": "-0.18 0.94 -0.28", "quadrupole_coupling_eQVzz/h_MHz": {"HSE06": 159, "DD-PBE0": 158, "r²SCAN": 150, "PBEsol": 153}, "η_in_HSE06": 0.74}, {"nucleus": "⁶⁷Zn", "count": 2, "place_Å": "-0.01 -2.00 -2.50", "from_the_nearest_atom_with_the_most_spin_Å": 2.07, "neighbours": "5 O at 1.98 to 2.18 Å", "spin_on_each_atom": {"HSE06": -0.001, "DD-PBE0": -0.001, "r²SCAN": 0.003, "PBEsol": 0.006}, "spin_in_its_sphere_in_HSE06": {"s": -0.002, "p": -0.002, "d": 0.002}, "isotropic_a_MHz": {"HSE06": -7.21, "DD-PBE0": -7.13, "r²SCAN": -8.1, "PBEsol": -6.79}, "axial_b_MHz": {"HSE06": 0.33, "DD-PBE0": 0.33, "r²SCAN": 0.82, "PBEsol": 1.02}, "principal_values_in_HSE06_MHz": [-7.61, -7.47, -6.55], "axis_of_b_in_HSE06": "0.00 0.20 0.98", "quadrupole_coupling_eQVzz/h_MHz": {"HSE06": 12.6, "DD-PBE0": 12.7, "r²SCAN": 11.8, "PBEsol": 11.5}, "η_in_HSE06": 0.52}], "agreement_between_methods": {"about": "Each is against HSE06. The overlap is 1 − Σ|s − s′|/Σ(|s| + |s′|) over all atoms, and is 1 where their spins are the same. The counts and the mean are over the shells above that have a principal value of 5 MHz or more in HSE06, and the mean is of the changes' sizes, in the principal value whose axis lies nearest to that of HSE06's largest. DD-PBE0 has nearly HSE06's share of exact exchange in this host, so their agreement is little test.", "DD-PBE0": {"overlap_of_the_atoms'_spins": 1.0, "shells_with_the_same_sign_of_a": "8 of 8", "same_strongest_shell": true, "mean_change_in_the_largest_principal_value_percent": 1}, "r²SCAN": {"overlap_of_the_atoms'_spins": 0.93, "shells_with_the_same_sign_of_a": "8 of 8", "same_strongest_shell": true, "mean_change_in_the_largest_principal_value_percent": 8}, "PBEsol": {"overlap_of_the_atoms'_spins": 0.89, "shells_with_the_same_sign_of_a": "8 of 8", "same_strongest_shell": true, "mean_change_in_the_largest_principal_value_percent": 26}}, "host_crystal": {"space_group": "P2/m", "primitive_cell_Å": ["6.6346 0.0248 0.0275", "-1.6479 2.8543 0.0000", "1.6985 0.9806 8.6074"], "supercell_matrix": [[-2, -3, 1], [0, 3, -1], [-1, -3, -1]], "nearest_image_Å": 13.2}, "run_times": ["a rough start in PBEsol or PBEsol+U, an HSE06 relaxation, and the couplings in HSE06 and then in the three other methods, in VASP (168 atoms): 6,360 s on 32 vCPUs (Intel Xeon)."]}